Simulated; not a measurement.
{"formula": "C24H34N2O12", "space_group": "P-1", "property": "orbital make-up of the electronic states", "method": {"name": "r²SCAN+rVV10, with Löwdin's projections of the states", "program": "our DFT code", "known_error": "In our tests on 61 crystals, our DFT code and VASP agreed within 0.05 eV on a centre and 1 point on a share nine times in ten, but another choice of orbitals often changes a share by 10 to 60% of itself, and typically moves a centre by 0.1 eV, or by 0.3 for an early metal's d and 0.7 for a metal's p."}, "notes": ["Our DFT code projects the states on free atoms' orbitals, made orthogonal by Löwdin's method, and our own script averages over energy, so counts and shares are approximate.", "A shell's centre is the mean energy of the middle 80% of its filled states, over all its element's atoms, and its marks are the means around their 10% and 90% points. Its count includes its share of the bonds, so a formally empty shell has one too.", "Energies are from the valence-band top, and states are counted down to −12 eV. A shell may have gaps between its marks, so its centre is a mean and needn't be a level. Weight in a distant band can pull a mark far out, and the centre too.", "The shares of the highest filled and the lowest empty state are means over any states that are degenerate with them. Those within 0.3 eV can differ, since a flatter band nearby can outweigh that state.", "The rest of the states lies in shells that aren't named, such as most elements' outer s, or in no orbital, as between the atoms.", "The remaining notes are on the crystal's structure and ground state.", "In a crystal of molecules, the gap in r²SCAN+rVV10 was typically 35 to 45% narrower than by G₀W₀ in our tests."], "caution": "Some of these results are doubtful; see the notes after them.", "structure": {"cell": {"a": 8.821, "b": 8.892, "c": 9.331, "alpha": 117.63, "beta": 98.14, "gamma": 91.53}, "sites": [["C", "2i", 0.0403, 0.0761, 0.0321], ["C", "2i", 0.0952, 0.1417, 0.9272], ["C", "2i", 0.1477, 0.7204, 0.3069], ["C", "2i", 0.2671, 0.1299, 0.4743], ["C", "2i", 0.2904, 0.2716, 0.4512], ["C", "2i", 0.3003, 0.8247, 0.406], ["C", "2i", 0.3162, 0.5201, 0.8731], ["C", "2i", 0.3251, 0.9768, 0.3788], ["C", "2i", 0.3732, 0.262, 0.3309], ["C", "2i", 0.405, 0.9688, 0.2573], ["C", "2i", 0.4297, 0.1094, 0.2325], ["C", "2i", 0.4293, 0.4604, 0.9648], ["H", "2i", 0.0152, 0.5058, 0.2708], ["H", "2i", 0.0636, 0.1599, 0.1634], ["H", "2i", 0.0522, 0.798, 0.3403], ["H", "2i", 0.1195, 0.6159, 0.4629], ["H", "2i", 0.1249, 0.8252, 0.7118], ["H", "2i", 0.1415, 0.3595, 0.9258], ["H", "2i", 0.1454, 0.6705, 0.1753], ["H", "2i", 0.206, 0.4944, 0.3037], ["H", "2i", 0.2116, 0.681, 0.7295], ["H", "2i", 0.2058, 0.1392, 0.5708], ["H", "2i", 0.2484, 0.3913, 0.5284], ["H", "2i", 0.3002, 0.8673, 0.5363], ["H", "2i", 0.3948, 0.7448, 0.3723], ["H", "2i", 0.3911, 0.3504, 0.9767], ["H", "2i", 0.4512, 0.8511, 0.1818], ["H", "2i", 0.4786, 0.3918, 0.2487], ["H", "2i", 0.4947, 0.1027, 0.1398], ["O", "2i", 0.1126, 0.3096, 1.0009], ["O", "2i", 0.12, 0.0516, 0.7877], ["O", "2i", 0.1231, 0.7011, 0.6654], ["O", "2i", 0.1766, 0.4612, 0.8447], ["O", "2i", 0.3623, 0.6257, 0.8301], ["O", "2i", 0.3942, 0.4037, 0.3122], ["N", "2i", 0.1196, 0.5727, 0.3373]], "relaxed_in": "r²SCAN+rVV10", "starting_structure": "a measured one from the Crystallography Open Database"}, "values": {"filled_shells": {"C 2p": {"electrons_per_atom": 2.6, "centre_eV": -5.18, "lower_mark_eV": -9.3, "upper_mark_eV": -1.5}, "H 1s": {"electrons_per_atom": 0.6, "centre_eV": -6.47, "lower_mark_eV": -10.1, "upper_mark_eV": -3.3}, "O 2p": {"electrons_per_atom": 4.7, "centre_eV": -4.37, "lower_mark_eV": -8.5, "upper_mark_eV": -1.8}, "N 2p": {"electrons_per_atom": 3.9, "centre_eV": -7.76, "lower_mark_eV": -9.8, "upper_mark_eV": -4.2}}, "shares_within_0.3_eV_of_the_valence_band_top_percent": {"C 2p": 76, "O 2p": 21, "H 1s": 1, "the rest": 2}, "shares_within_0.3_eV_of_the_conduction_band_bottom_percent": {"C 2p": 69, "O 2p": 27, "H 1s": 1, "the rest": 3}, "shares_of_the_highest_filled_state_percent": {"C 2p": 76, "O 2p": 20, "H 1s": 1, "the rest": 2}, "shares_of_the_lowest_empty_state_percent": {"C 2p": 69, "O 2p": 26, "H 1s": 1, "the rest": 4}}, "ground_state": {"method": "r²SCAN+rVV10", "program": "our DFT code", "energy_above_hull_meV_per_atom": 143, "magnetic_order": "none"}, "notes_on_the_results": {"notes": ["What a shell has below the lowest energy that is counted, as in the 2s bands of N, O and F, is left out, so its count can be short. That limit may run through a band here, so the marks and centres of H 1s may depend on it."]}, "run_times": {"this_property": ["Our DFT code, r²SCAN+rVV10 single point with density of states (72 atoms, 36 k-points, 7×7×7 k-mesh for the density of states): 5.0 min on 16 vCPUs (AMD EPYC)."]}}